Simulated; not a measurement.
{"formula": "SrCa3Pu2N6", "space_group": "C2/m", "property": "relaxed structure and formation energy", "method": {"name": "r²SCAN", "program": "dft", "known_error": "On compounds of Pa to Cm in our tests, with or without rVV10, it missed over 50 measured formation enthalpies by 0.07 to 0.08 eV per atom and 147 volumes by 2.2% on average."}, "notes": ["A learned potential took the relaxation's first steps, and DFT finished it. No distortion of lower symmetry was looked for, except any that an order of spins or orbitals brings, so the crystal may be unstable against one.", "The hull is built from a list of measured and predicted phases of these elements, in the same method. Most of those were relaxed by a learned potential and then loosely by DFT, which in a few left the potential's cell as it was.", "In our tests the cohesive energies of Th to Cm missed by up to 1 eV per atom.", "The density takes Pu's mass number as 244.", "A label such as Ca1 counts that element's sites, in the structure's order.", "The formation energy is relative to fcc Sr (ferromagnetic in r²SCAN, unlike the real metal; the moments lower that metal by about 8 meV per Sr atom), fcc Ca, distorted δ-Pu (not its usual form, antiferromagnetic in r²SCAN, unlike the real metal) and N₂ molecules.", "Our list of phases has no other structure of this formula, so none was compared.", "A partly filled 5f shell has several states in r²SCAN, and a calculation can end in one that is up to 0.1 eV per atom above the lowest, with another gap and another ranking of the magnetic orders.", "The moments on plutonium are the spins alone, without the orbital moment, which opposes the spin and is usually as large or larger. The real moments on plutonium, and their order, may be quite different, or they may vanish.", "Plutonium has no stable isotope, so this crystal is radioactive.", "r²SCAN can choose the wrong magnetic order, or give one to a crystal that really has none."], "caution": "Some of these results are doubtful; see the notes after them.", "structure": {"cell": {"a": 14.965, "b": 3.577, "c": 7.118, "beta": 102.98}, "sites": [["Sr", "2a", 0, 0, 0], ["Ca", "2c", 0, 0, 0.5], ["Ca", "4i", 0.3307, 0, 0.1569], ["Pu", "4i", 0.3309, 0, 0.6679], ["N", "4i", 0.1719, 0, 0.1139], ["N", "4i", 0.1841, 0, 0.5873], ["N", "4i", 0.4707, 0, 0.7195]], "relaxed_in": "r²SCAN", "before_relaxation": {"source": "a calculated one from the Alexandria database", "space_group": "C2/m", "cell": {"a": 15.22, "b": 3.547, "c": 7.083, "beta": 102.77}, "sites": [["Sr", "2a", 0, 0, 0], ["Ca", "2c", 0, 0, 0.5], ["Ca", "4i", 0.3309, 0, 0.1643], ["Pu", "4i", 0.3318, 0, 0.6672], ["N", "4i", 0.1722, 0, 0.1202], ["N", "4i", 0.1825, 0, 0.5775], ["N", "4i", 0.472, 0, 0.7208]]}}, "values": {"formation_energy_eV_per_atom": -1.262, "energy_above_hull_meV_per_atom": 26, "cohesive_energy_eV_per_atom": 4.87, "band_gap_eV": 0.52, "density_g_per_cm3": 6.98, "volume_Å3_per_atom": 15.47, "magnetic_order": "ferromagnetic", "kind_of_order_is_decided_in_this_method": false, "net_moment_μB_per_formula_unit": 6.0, "dimensions_of_bonding": 3, "is_polar": false, "nearest_neighbours_Å": {"Pu–N": 2.04, "Ca–N": 2.33, "Sr–N": 2.52}, "neighbours": {"Sr": "6 N (2 at 2.52 and 4 at 2.64 Å) [SrN₆ octahedron, angles 77 to 103°]", "Ca1": "6 N (4 at 2.48 and 2 at 2.68 Å) [CaN₆ octahedron, angles 80 to 100°]", "Ca2": "6 N at 2.33 to 2.90 Å [CaN₆ octahedron, uneven bonds, angles 81 to 94°]", "Pu": "6 N at 2.04 to 2.52 Å, 5 Ca (2 at 3.46, 1 at 3.48 and 2 at 3.52 Å), 4 Pu (2 at 3.49 and 2 at 3.58 Å) and 2 Sr at 3.54 Å [PuN₆ octahedron, uneven bonds, angles 84 to 98°]", "N1": "3 Ca (1 at 2.33 and 2 at 2.62 Å), 2 Pu at 2.37 Å and 1 Sr at 2.52 Å", "N2": "3 Pu (1 at 2.14 and 2 at 2.52 Å) and 3 Ca (2 at 2.60 and 1 at 2.68 Å)", "N3": "1 Pu at 2.04 Å, 3 Ca (2 at 2.48 and 1 at 2.90 Å) and 2 Sr at 2.64 Å"}, "shortest_distances_of_other_pairs_Å": {"Ca–Ca": 3.41, "Sr–Ca": 3.48, "Sr–Sr": 3.58}, "lowest_mixture_of_other_formulas": [{"formula": "Ca3PuN4", "space_group": "I4/mmm", "share_of_atoms": 0.667, "formation_energy_eV_per_atom": -1.268, "structure_is_by_analogy": true}, {"formula": "SrPuN2", "space_group": "R-3m", "share_of_atoms": 0.333, "formation_energy_eV_per_atom": -1.328, "structure_is_by_analogy": true}], "energy_above_that_mixture_meV_per_atom": 26}, "notes_on_the_results": {"notes": ["Through its 6 N, Sr shares edges with 2 Sr, 6 Ca and 4 Pu, and corners with 6 Ca. Through its 6 N, Ca1 shares edges with 2 Sr, 6 Ca and 4 Pu, and corners with 4 Sr and 2 Pu. Through its 6 N, Ca2 shares edges with 2 Sr, 6 Ca and 4 Pu, and corners with 1 Sr and 5 Pu. Through its 6 N, Pu shares edges with 2 Sr, 6 Ca and 4 Pu, and corners with 6 Ca.", "The magnetic order is undecided, since an order that lay near or below parallel spins in rougher runs has no final run on this structure.", "The gap depends on the magnetic order: on the k-points of the final runs in r²SCAN, an order with opposed spins at +10.5 meV per Pu has a gap about 0.3 eV wider than the given order's.", "A distortion to a lower symmetry shifts atoms by up to 0.01 Å, which is averaged out in the structure that is given.", "Whether the band gap is direct is left open, since the calculated cell, of 48 atoms, is nearly 4 copies of a smaller one, whose bands it folds together. r²SCAN puts the filled 5f levels of plutonium too high and the empty ones too low, so the real gap may be much wider than r²SCAN's. Spin–orbit coupling, which is left out, splits the 5f bands of plutonium, and may change the band gap markedly.", "A further run with spin–orbit coupling isn't counted, since we couldn't show that it has the same state of the electrons.", "The bands are those of the cell of 48 atoms that gives the energy. It is made of copies or near copies of a smaller one, of 12 atoms, but a fresh run in that ended 2.4 meV per atom higher, with no gap on its own k-mesh. Such a difference can come from another state of the electrons, from a slight distortion that is lost, or from the k-mesh.", "A further start on the same structure and k-points, with the DFT code's light search for a lower state, ended at the same energy. That search tries few states, and is no full test of this one's stability, so there may be a lower one, with other bands."]}, "run_times": {"relaxation_and_ground_state": ["The learned potential PET-OMat, first guess at the structure, which DFT may not use (12 atoms): 8 s on 4 vCPUs (AMD EPYC).", "r²SCAN single point, 2 runs (12 atoms): 49 s (60 k-points, spin-polarised) and 76 s (200 k-points, light settings) on 4 vCPUs (Intel Xeon).", "r²SCAN single point, 36 runs (spin-polarised): from 25 s (12 atoms, 216 k-points) to 29 min (48 atoms, 160 k-points) on 16 vCPUs, summing to 1.7 h.", "r²SCAN single point (48 atoms, 72 k-points, spin-polarised, light settings): 9.0 min on 32 vCPUs (Intel Xeon).", "r²SCAN relaxation, 4 runs (spin-polarised): from 3.5 min (12 atoms, 240 k-points, 10 steps) to 60 min (48 atoms, 30 k-points, 17 steps) on 16 vCPUs (Intel Xeon), summing to 2.2 h.", "r²SCAN single point with band energies, 3 runs (48 atoms, 160 k-points, spin-polarised): from 27 min (bands at 145 k-points) to 53 min (bands at 30 k-points) on 16 vCPUs (Intel Xeon), summing to 1.8 h.", "r²SCAN single point with density of states (12 atoms, 108 k-points, 864-point k-mesh for the density of states, spin-polarised): 65 s on 16 vCPUs (Intel Xeon).", "r²SCAN+SOC single point with density of states (12 atoms, 108 k-points, 864-point k-mesh for the density of states): 8.9 min on 16 vCPUs (Intel Xeon).", "r²SCAN+SOC single point with band energies, 2 runs (12 atoms, 108 k-points): 3.6 min (bands at 18 k-points) and 4.9 min (with a search for the band edges over many further k-points) on 16 vCPUs.", "r²SCAN single point with a light search for a lower state (48 atoms, 160 k-points, spin-polarised): 1.7 h on 16 vCPUs (Intel Xeon).", "Together these used 128 vCPU-hours."]}}